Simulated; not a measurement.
{"property": "core-level binding energies and their shifts (XPS)", "surface": "bare NiSi(010), in the setting Pnma, whose b is the shortest axis", "species": "SiF2 (silicon difluoride), after a reaction on the surface. It is split into FSi (bonded to the surface's Ni and Si) and F (bonded to the surface's Si). Within the adsorbate 1 Si–F bond opened.", "structure_from": "r²SCAN+rVV10 in our DFT code relaxed it, after a search with a learned potential. That search was for the whole adsorbate and met this product on the way, so other products may lie lower, and the barrier to it wasn't calculated. In that functional it lies at -3.14 eV from the clean slab and the free adsorbate.", "series": ["Core levels of the products of the adsorption of SiF2 on bare silicides and aluminides, changing the compound"], "slab": "The slab was cut from the bulk crystal, with 5 atomic layers. The lowest 2 are held at the bulk's places. Here its cell has 40 Ni, 41 Si and 2 F in all, on 1.13 nm², which makes 0.89 of the added species per nm². This five-layer slab takes a (1×2) distortion of up to 0.5 Å, which is calculated and not a measured one, and an adsorbate can change it. The clean face is metastable, as a rearranged form of a slab of 80 atoms lies about 0.1 eV lower in r²SCAN+rVV10.", "definition": "A binding energy is the energy that takes one electron out of that atom's core shell, with the other electrons relaxed and the nuclei held, as in the main line of an X-ray photoelectron spectrum (XPS). It counts from the Fermi level. For a shift from a gas, the clean face's work function is added. A shift is this line less the other, so that a positive one is a higher binding energy. Its initial-state part is the change in the depth of the shell's Kohn–Sham level without a hole, and its final-state part is the rest, which is negative where the hole is better screened. Satellites, multiplets and vibrations are left out.", "method": "Plane-wave PAW DFT in VASP 6.6.1, in r²SCAN, RPBE and PBEsol, all on that one structure, with a cutoff of 450 eV, real-space projectors, Gaussian smearing of 0.15 eV, a shifted 3×3 mesh, and the Coulomb kernel cut off across the vacuum. The PAW files are Ni, Si_GW and F. Each energy is the difference of two self-consistent total energies, with and without the hole (ΔSCF). The hole is spherical and has no spin, and the rest of the core is frozen. The runs have no spin. The electron goes to the Fermi level. Our own classical correction, for a charge and its mirror image with the calculated dipole, takes out the repulsion of the hole's periodic images. Charges are Bader's, from critic2, and count the hole's own. They're only a rough guide to a shift, since a hole makes its atom's basin swell, and the border between two atoms of one element moves easily. So a species' gain of Bader electrons overstates what the hole draws from the slab, most of all where its atom is bonded to the surface. A bond here is a distance within about 0.4 Å of the sum of two covalent radii.", "scale": "The calculation gives only differences, so each functional is made to match one measured line of each element, which no shift depends on: Si 2p3/2 at 107.1 eV in SiH4 gas (our estimate from the 107.3 eV that Ozaki et al., 2016 give for Si 2p, which we take for the doublet's centre); F 1s at 694.31 eV in HF gas (as given by Beach, 1985); Ni 2p3/2 at 852.8 eV from the Fermi level in NiAl (as given by Hsu et al., 1988).", "known_errors": "Our lab check was on faces of metals, clean and with atoms or small molecules. r²SCAN missed 19 measured shifts of the substrate's own top atoms by 0.07 eV on average, or 20% of their mean size (RPBE by 0.06 eV and PBEsol by 0.06 eV), and by 0.1 at most, and had the right sign in 15 of the 15 of 0.2 eV or more. It missed 34 binding energies by 0.20 eV on average, or 0.05% (RPBE by 0.26 eV and PBEsol by 0.27 eV), and by 0.7 at most. In a change of those from one species or surface to another it missed by 0.29 eV, or 23% of the changes' mean size. That met our own marks. It had no case like this one, with such a species on this sort of substrate, so these values' errors may be larger. The scale of Ni is set in a metallic crystal, and carries over to other materials less well. On such scales r²SCAN's binding energies of gases were off from measurements by -0.1 to +0.1 eV for Sn, -1.2 to -0.3 eV for Ti, -1.1 to -0.3 eV for Cr, +0.3 to +0.4 eV for Fe and +0.2 to +0.9 eV for Co (at most 0.3%), and no other element was tested. A distance between such a line and another element's has that error too, and shifts between like compounds should be surer. On the molecules by which we chose the PAW files, r²SCAN's shifts differed on average from those of all-electron PySCF, whose whole core relaxes, by 0.18 eV for Si (7%; 6 molecules; 0.11 eV in the final-state part alone), 0.03 eV for F (3%; 8 molecules; 0.01 eV in the final-state part alone) and 0.08 eV for Ni (8%; 3 molecules; 0.23 eV in the final-state part alone). In tests on Al, Cu or Ru, a line moved by 0.02 eV on average and 0.07 at most with the holes twice as far apart, at the same coverage (6 holes, in PBEsol); by 0.01 eV on average and 0.02 at most with a finer k-mesh (6 holes, in PBEsol); by 0.04 eV on average and 0.14 at most with a cutoff of 600 eV and exact projectors (6 holes, in r²SCAN). At the top of a tall species the holes' distance moved one by 0.11 eV. No thicker slab of a metal was tested. No shift of a surface species from a free molecule was checked against measurements, and such a one also has the error of the face's vacuum level. The lines are for this coverage, and include the field of the species in the other cells. In three PBEsol tests outside metals, a quarter of the coverage moved a line by 0.14 to 0.37 eV, or 14 to 27% of the species' change to the vacuum level. A line also depends on its structure: bonds 0.02 Å shorter moved one molecule's Hf 4f by 0.22 eV.", "substrate": {"about": "Its own lines are of a hole in a supercell of 96 atoms of the bulk crystal, at the slab's calculated lattice. The scales' crystals have lattices of their own, so even a pure metal's line can differ a little from the one that sets its scale.", "binding_energy_eV": {"Ni 2p3/2": {"r²SCAN": 853.74, "RPBE": 853.68, "PBEsol": 853.66}, "Si 2p3/2": {"r²SCAN": 99.57, "RPBE": 99.68, "PBEsol": 99.77}}, "clean_face's_work_function_eV": {"r²SCAN": 4.72, "RPBE": 4.54, "PBEsol": 4.73}, "work_function_with_the_species_in_r²SCAN_eV": 5.26}, "lines": [{"line": "Si 2p3/2", "atom": "Si1", "which_is": "Si in FSi, bonded to F, and to Ni and 2 Si of the surface", "atoms_like_it_with_itself": 1, "bond_lengths_ang": {"F": [1.6], "surface Ni": [2.34], "surface Si": [2.38, 2.41]}, "height_over_the_clean_face's_outermost_heavy_atom_ang": 1.2, "binding_energy_eV": {"r²SCAN": 99.96, "RPBE": 100.01, "PBEsol": 100.1}, "shifts": [{"from": "the substrate's own line", "eV": {"r²SCAN": 0.4, "RPBE": 0.34, "PBEsol": 0.33}, "initial-state_part_in_r²SCAN_eV": 0.25, "final-state_part_in_r²SCAN_eV": 0.15}, {"from": "free SiF2's Si bonded to 2 F", "eV": {"r²SCAN": -5.52, "RPBE": -5.49, "PBEsol": -5.36}, "initial-state_part_in_r²SCAN_eV": -0.61, "final-state_part_in_r²SCAN_eV": -4.91}], "in_r²SCAN": {"bader_charge_without_and_with_the_hole_e": [1.04, 0.17], "species'_gain_of_bader_electrons_with_the_hole": 1.79, "correction_for_the_hole's_images_already_included_eV": 0.0}}, {"line": "F 1s", "atom": "F2", "which_is": "F, bonded to Si of the surface", "atoms_like_it_with_itself": 1, "bond_lengths_ang": {"surface Si": [1.61]}, "height_over_the_clean_face's_outermost_heavy_atom_ang": 1.6, "binding_energy_eV": {"r²SCAN": 685.06, "RPBE": 685.0, "PBEsol": 685.07}, "shifts": [{"from": "free SiF2's F bonded to Si", "eV": {"r²SCAN": -3.44, "RPBE": -3.51, "PBEsol": -3.41}, "initial-state_part_in_r²SCAN_eV": -0.44, "final-state_part_in_r²SCAN_eV": -3.0}], "in_r²SCAN": {"bader_charge_without_and_with_the_hole_e": [-0.87, -0.09], "species'_gain_of_bader_electrons_with_the_hole": 0.31, "correction_for_the_hole's_images_already_included_eV": -0.01}}, {"line": "F 1s", "atom": "F3", "which_is": "F in FSi, bonded to Si", "atoms_like_it_with_itself": 1, "bond_lengths_ang": {"Si": [1.6]}, "height_over_the_clean_face's_outermost_heavy_atom_ang": 2.8, "binding_energy_eV": {"r²SCAN": 685.02, "RPBE": 685.0, "PBEsol": 685.05}, "shifts": [{"from": "free SiF2's F bonded to Si", "eV": {"r²SCAN": -3.48, "RPBE": -3.51, "PBEsol": -3.43}, "initial-state_part_in_r²SCAN_eV": -0.59, "final-state_part_in_r²SCAN_eV": -2.89}], "in_r²SCAN": {"bader_charge_without_and_with_the_hole_e": [-0.85, -0.08], "species'_gain_of_bader_electrons_with_the_hole": 0.96, "correction_for_the_hole's_images_already_included_eV": -0.07}}, {"line": "Ni 2p3/2", "atom": "Ni4", "which_is": "surface Ni bonded to 4 Si, and to Si of the species", "atoms_like_it_with_itself": 1, "bond_lengths_ang": {"Si": [2.23, 2.27, 2.28, 2.35], "species Si": [2.34]}, "height_over_the_clean_face's_outermost_heavy_atom_ang": 0.0, "binding_energy_eV": {"r²SCAN": 853.36, "RPBE": 853.3, "PBEsol": 853.28}, "shifts": [{"from": "the substrate's own line", "eV": {"r²SCAN": -0.38, "RPBE": -0.37, "PBEsol": -0.38}, "initial-state_part_in_r²SCAN_eV": -0.5, "final-state_part_in_r²SCAN_eV": 0.12}], "in_r²SCAN": {"bader_charge_without_and_with_the_hole_e": [-0.61, -0.22], "correction_for_the_hole's_images_already_included_eV": 0.0}}, {"line": "Si 2p3/2", "atom": "Si5", "which_is": "surface Si bonded to 4 Ni and Si, and to Si of the species", "atoms_like_it_with_itself": 2, "bond_lengths_ang": {"Ni": [2.27, 2.37, 2.44, 2.48], "Si": [2.55], "species Si": [2.38]}, "height_over_the_clean_face's_outermost_heavy_atom_ang": 0.2, "binding_energy_eV": {"r²SCAN": 98.94, "RPBE": 99.06, "PBEsol": 99.2}, "shifts": [{"from": "the substrate's own line", "eV": {"r²SCAN": -0.62, "RPBE": -0.61, "PBEsol": -0.57}, "initial-state_part_in_r²SCAN_eV": -0.53, "final-state_part_in_r²SCAN_eV": -0.09}], "in_r²SCAN": {"bader_charge_without_and_with_the_hole_e": [0.2, -0.67], "range_of_the_like_atoms'_initial-state_shifts_from_this_one_eV": [0.0, 0.05], "correction_for_the_hole's_images_already_included_eV": 0.0}}, {"line": "Si 2p3/2", "atom": "Si6", "which_is": "surface Si bonded to 4 Ni and Si, and to F of the species", "atoms_like_it_with_itself": 1, "bond_lengths_ang": {"Ni": [2.23, 2.34, 2.41, 2.47], "Si": [2.52], "species F": [1.61]}, "height_over_the_clean_face's_outermost_heavy_atom_ang": 0.2, "binding_energy_eV": {"r²SCAN": 100.15, "RPBE": 100.2, "PBEsol": 100.28}, "shifts": [{"from": "the substrate's own line", "eV": {"r²SCAN": 0.59, "RPBE": 0.52, "PBEsol": 0.51}, "initial-state_part_in_r²SCAN_eV": 0.32, "final-state_part_in_r²SCAN_eV": 0.27}], "in_r²SCAN": {"bader_charge_without_and_with_the_hole_e": [1.15, 0.47], "correction_for_the_hole's_images_already_included_eV": 0.0}}], "agreement_of_the_functionals": {"shifts_whose_sign_they_agree_on": 7, "shifts_whose_sign_they_disagree_on": 0, "their_mean_span": "0.08 eV, or 4% of the shifts' mean size"}, "clean_face's_top_atoms'_binding_energies_in_r²SCAN_eV": ["Si bonded to 4 Ni and Si, 0.0 Å deep: 98.99", "Ni bonded to 4 Si, 0.0 Å deep: 852.90", "Si bonded to 5 Ni, 0.0 Å deep: 99.49", "Ni bonded to 5 Si, 0.1 Å deep: 852.82", "Ni bonded to 6 Si, 1.4 Å deep: 853.49", "Si bonded to 6 Ni and Si, 1.7 Å deep: 99.35", "Ni bonded to 6 Si, 2.0 Å deep: 853.55"], "structure": {"about": "In Å, with z along the outward normal. The atoms with lines are numbered, and the rest of the species and the slab's nearest atoms follow.", "cell_ang": [[10.179, 0.0, 0.0], [0.0, 11.095, 0.0], [0.0, 0.0, 20.0]], "atoms": ["Si1 0.00 0.00 0.00", "F2 3.22 -0.34 0.37", "F3 0.15 0.14 1.59", "Ni4 1.10 1.68 -1.20", "Si5 0.25 -2.13 -1.03", "Si6 2.89 0.37 -1.04", "Si -0.43 1.03 -2.75", "Ni -1.41 -3.68 -1.19", "Si 2.12 2.86 -2.87", "Ni 3.73 2.53 -1.34", "Si 0.51 3.95 -1.22", "Ni 1.15 -4.30 -1.31", "Ni 3.80 -1.19 -2.64", "Si -2.14 0.35 -1.07", "Ni -1.25 -1.20 -2.71", "Ni 1.27 -0.57 -2.65", "Si 4.74 0.98 -2.65", "Si 2.12 -2.74 -2.64", "Ni -1.35 2.62 -1.25", "Si -0.42 -4.65 -2.88", "Ni 1.19 1.47 -4.44", "Si 5.41 -2.23 -1.25", "Si 2.88 -0.05 -4.42", "Si 0.34 -1.74 -4.43", "Si -2.85 -2.81 -2.68"]}, "run_times": ["the ground state of a slab in VASP, in PBEsol and then RPBE and then r²SCAN (83 atoms): 1,172 s on 16 vCPUs (AMD EPYC).", "a core hole of a slab in VASP, in PBEsol and then RPBE and then r²SCAN, 6 runs (83 atoms): 1,518 to 1,921 s each on 16 vCPUs (AMD EPYC, Intel Xeon)."]}